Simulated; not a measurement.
{"formula": "Rb3HSe2O8", "space_group": "C2/c", "property": "Seebeck coefficient against doping and temperature", "of": {"carriers": "electrons"}, "method": {"name": "Boltzmann equation at a constant relaxation time, on r²SCAN's bands with spin–orbit coupling", "program": "The DFT code and BoltzTraP2 26.3.1", "known_error": "In our only tests with gaps over 1 eV in r²SCAN, on three oxides and TiCoSb, whose gaps reach 2.2 eV, it fell short of all 14 measured coefficients, typically by a third. Our checks add no k-points between the lines that a note describes, so a value can occasionally be off by several times what they show, above all where many bands cross near an edge, as in a supercell."}, "notes": ["Each mass is that of one parabolic band with as many electrons and the same conductivity or Seebeck coefficient.", "The values without an axis are for grains of all orientations side by side. In so low a symmetry the axes are the conductivity's principal ones, which are found anew at each doping and temperature.", "While one sign of carrier conducts, the coefficient depends on how the relaxation time changes with energy, and not on its length. The second set of values has scattering in proportion to the density of states, which in doped crystals missed measurements by more, nearly always falling short, and sometimes had the wrong sign.", "The highest power factor is sought among the dopings of 10¹⁷ to 10²¹ per cm³ that give the coefficient the carriers' own sign, and leave the Fermi level within 0.5 eV of the gap.", "Doping only moves the Fermi level in the static crystal's bands, which is crude at 10²¹ per cm³. Phonon drag and polarons are left out, and whether the crystal can be so doped or so heated isn't calculated.", "The remaining notes are on the crystal's structure and ground state.", "The gap in r²SCAN is typically 20 to 30% too narrow, by our tests."], "caution": "Some of these results are doubtful; see the notes after them.", "structure": {"cell": {"a": 15.453, "b": 6.104, "c": 10.458, "beta": 102.92}, "sites": [["Rb", "4e", 0, 0.2437, 0.25], ["Rb", "8f", 0.1931, 0.269, 0.6521], ["H", "4a", 0, 0, 0], ["Se", "8f", 0.1168, 0.2232, 0.9637], ["O", "8f", 0.0059, 0.1706, 0.9429], ["O", "8f", 0.1275, 0.4519, 0.8883], ["O", "8f", 0.1555, 0.2396, 0.1225], ["O", "8f", 0.1578, 0.0129, 0.9004]], "relaxed_in": "r²SCAN", "starting_structure": "a calculated one from the Materials Project"}, "values": {"net_doping_per_cm3": [1e+18, 1e+19, 1e+20, 1e+21], "seebeck_coefficient_microvolt_per_K": {"300 K": [-422, -229, -78, null], "600 K": [-512, -316, -138, null], "900 K": [-566, -369, -182, null]}, "seebeck_coefficient_with_scattering_by_density_of_states_microvolt_per_K": {"300 K": [-375, -186, -49, null], "600 K": [-463, -268, -96, null], "900 K": [-513, -316, -133, null]}, "seebeck_coefficient_by_axis_microvolt_per_K": {"best conducting": {"300 K": [-422, -230, -78, null], "600 K": [-513, -317, -139, null], "900 K": [-567, -370, -184, null]}, "second": {"300 K": [-422, -230, -78, null], "600 K": [-512, -316, -139, null], "900 K": [-566, -369, -182, null]}, "third": {"300 K": [-421, -229, -78, null], "600 K": [-512, -316, -138, null], "900 K": [-565, -368, -181, null]}}, "conductivity_over_relaxation_time_1e18_per_ohm_m_s": {"300 K": [0.048, 0.48, 4.5, null], "600 K": [0.046, 0.46, 4.4, null], "900 K": [0.044, 0.43, 4.2, null]}, "conductivity_over_relaxation_time_by_axis_1e18_per_ohm_m_s": {"best conducting": {"300 K": [0.049, 0.49, 4.6, null], "600 K": [0.047, 0.47, 4.5, null], "900 K": [0.045, 0.45, 4.3, null]}, "second": {"300 K": [0.048, 0.47, 4.5, null], "600 K": [0.046, 0.45, 4.4, null], "900 K": [0.043, 0.43, 4.2, null]}, "third": {"300 K": [0.047, 0.47, 4.4, null], "600 K": [0.045, 0.44, 4.3, null], "900 K": [0.042, 0.42, 4.1, null]}}, "fermi_level_above_the_conduction_band_bottom_eV": {"300 K": [-0.06, 0.01, 0.13, null], "600 K": [-0.18, -0.06, 0.11, null], "900 K": [-0.32, -0.14, 0.08, null]}, "conductivity_mass_in_electron_masses": {"300 K": [0.59, 0.59, 0.62, null], "600 K": [0.62, 0.62, 0.64, null], "900 K": [0.65, 0.65, 0.67, null]}, "seebeck_mass_in_electron_masses": {"300 K": [0.57, 0.57, 0.58, null], "600 K": [0.58, 0.58, 0.59, null], "900 K": [0.59, 0.59, 0.59, null]}, "highest_power_factor_over_relaxation_time_1e10_W_per_m_K2_s": {"300 K": 3.1, "600 K": 8.4, "900 K": 14}, "doping_at_that_power_factor_per_cm3": {"300 K": 4e+19, "600 K": 1e+20, "900 K": 2e+20}, "seebeck_coefficient_at_that_power_factor_microvolt_per_K": {"300 K": -136, "600 K": -136, "900 K": -144}, "gap_of_these_bands_eV": 4.71}, "ground_state": {"method": "r²SCAN", "program": "dft", "energy_above_hull_meV_per_atom": 0, "magnetic_order": "none"}, "notes_on_the_results": {"notes": ["The bands have a gap of 4.71 eV, against a gap of 4.71 eV without spin–orbit coupling.", "Within 0.3 eV of their bottom, the conduction bands have minima at Γ (one valley).", "The sums count the calculated bands' states within 1.2 eV of the band edges, with BoltzTraP2's limit on the Fermi function's argument (fd._FD_XMAX) set to 60. For the second set, our script finds the mean squared velocity at each energy in bins of 0.005 meV, on up to eight randomly shifted k-meshes.", "BoltzTraP2 interpolated the bands from 769 k-points that symmetry leaves distinct, and misses further points near the edges by about 1 meV. The crystal's lattice planes lie up to 10.2 Å apart, so each k-point near a band edge was put on a line of 16 across the zone, at right angles to those planes. As a check, the sums were repeated with lines of half as many, and with a Fourier series that is smoother from one line to the next, each time with other random shifts. That changes the given tables of Seebeck coefficients and conductivities by 1% or less, with a coefficient's size taken as at least 86 μV/K and at most 500.", "A null Seebeck coefficient at one doping is where the Fermi level would lie over 0.5 eV beyond the gap, which wasn't calculated."]}, "run_times": {"this_property": ["r²SCAN+SOC single point with band energies, 2 runs (28 atoms, 24 k-points): 50 s (bands at 31 k-points) and 66 s (bands at 60 k-points) on 16 vCPUs (Intel Xeon).", "r²SCAN+SOC single point with band energies, 4 runs (28 atoms, 24 k-points, bands at 178 k-points): 1.8 to 6.5 min each on 16 vCPUs (Intel Xeon), summing to 18 min.", "BoltzTraP2, band interpolation and Boltzmann transport, 3 runs (28 atoms, 22 bands): from 16 s (389 irreducible k-points) to 24 s (769 irreducible k-points) on 4 vCPUs (AMD EPYC), summing to 61 s.", "BoltzTraP2, band interpolation and search for valleys (28 atoms, 22 bands, 63 irreducible k-points): 3 s on 4 vCPUs (AMD EPYC).", "Together these used 5.3 vCPU-hours."]}}